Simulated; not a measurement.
{"formula": "CaNiF4", "space_group": "C2/c", "property": "magnetic ground state among collinear orders", "method": {"name": "r²SCAN+U (U = 2.4 eV on Ni)", "program": "dft", "known_error": "On oxides and halides with a U in our tests, it told rightly whether a magnet has a net moment or is an antiferromagnet in 158 of 184, missed measured ordered moments by 0.3 μB on average, and gave an order to 10 of 11 that really have none. Its competing phases and elements may have used any of our builds. Put on one zero, their energies agreed within 0.13 meV per atom in nine of ten, but about one magnetic run in fifty ended in another state."}, "notes": ["The moments are spins alone, and a site's is that within a sphere whose radius is about 0.4 of its atom's shortest bond.", "In our tests on five chlorides and bromides, the gap in r²SCAN with a U was up to 1.5 eV too narrow. We have tested no fluoride, whose gap may be several eV too narrow."], "caution": "Some of these results are doubtful; see the notes after them.", "values": {"magnetic_order": "antiferromagnetic", "kind_of_order_is_decided_in_this_method": true, "net_moment_μB_per_formula_unit": 0.0, "site_moments_μB": {"Ni": [1.72, -1.72]}, "list_of_orders": [{"order": "the ground state's order (spins opposed in all of the Ni–Ni pairs at 3.74 Å, none at 5.24 Å and none at 5.27 Å)", "energy_meV_per_magnetic_atom": -2.6}, {"order": "spins opposed in all of the Ni–Ni pairs at 3.74 Å, none at 5.24 Å and all at 5.27 Å", "energy_meV_per_magnetic_atom": -2.1}, {"order": "spins opposed in half of the Ni–Ni pairs at 3.74 Å, none at 5.24 Å and half at 5.27 Å", "energy_meV_per_magnetic_atom": -1.5}, {"order": "spins opposed in half of the Ni–Ni pairs at 3.74 Å, all at 5.24 Å and all at 5.27 Å", "energy_meV_per_magnetic_atom": -1.3}, {"order": "parallel spins", "energy_meV_per_magnetic_atom": 0}]}, "structure": {"cell": {"a": 11.335, "b": 5.244, "c": 5.328, "beta": 112.24}, "sites": [["Ca", "4e", 0, 0.2404, 0.25], ["Ni", "4c", 0.25, 0.25, 0], ["F", "8f", 0.1068, 0.4321, 0.0047], ["F", "8f", 0.1486, 0.0441, 0.6514]], "relaxed_in": "r²SCAN+U (U = 2.4 eV on Ni)", "starting_structure": "a calculated one from the Alexandria database"}, "ground_state": {"method": "r²SCAN+U", "program": "dft", "energy_above_hull_meV_per_atom": 73}, "notes_on_the_results": {"notes": ["By their coarse meshes of k-points, the list's energies can be several meV off.", "Spins are opposed in all of the Ni–Ni pairs at 3.74 Å and in none at 5.24 Å. The spins form alternating (1 0 −1) layers, 2.7 Å apart.", "This is the lowest state found from ten collinear starts. The list's distances and energies, per Ni, are from rougher runs with fewer k-points, on the structure relaxed from parallel spins. With the full k-points, and relaxed only where that promised a gain, this state lies 2.5 meV per Ni below parallel spins. Relaxing this order promised next to no gain, so its structure is the one to which the parallel start relaxed. The list leaves out further states, from −1.3 up."]}}